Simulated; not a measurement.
{"step": "Rh(Cp)* → Rh(cyclo[CCHCHCHCH])* + H*", "covered_by": "AlCl*, 5 in the cell, or 4.9 a nm²", "abbreviations": {"Cp": "cyclopentadienyl, C5H5"}, "face": "RhAl(110)", "about": "Part of a network of reactions for the thermal atomic layer deposition of RhAl on itself. The slab was cut from the crystal at rev-vdW-DF2's lattice (a = 2.990 Å), and is 6.4 Å thick, with its lowest 50% of atoms held and Al and Rh outermost. In rev-vdW-DF2 it had the lowest surface energy of 8 endings of 5 low-index faces that aren't polar, each in its smallest cell, at chemical potentials midway between those of the film's equilibria with its two neighbouring solids. In rev-vdW-DF2's tests of this slab with Cl, CO and an adatom, a finer k-mesh than the energies' moved an energy of adsorption by up to 0.04 eV (2.3%), a wider cell (where the site was the same) by 0.009 eV (0.5%), and more held layers by 0.06 eV (3.7%), where the percentages are of those energies' mean size.", "method": "Plane-wave PAW DFT in our DFT code. rev-vdW-DF2 made the structures and vibrations, from starts that learned potentials proposed, and r²SCAN+rVV10, optB88-vdW and RPBE are single points on those structures. optB88-vdW is close kin to rev-vdW-DF2, so their agreement shows little. RPBE has no dispersion, so it binds large fragments too weakly, to the slab and to each other. A star marks what is adsorbed. Energies are electronic, with no zero-point energy unless they say so. PET-MAD ran with D3 dispersion. The slab is Al32Rh32, with its lowest 32 atoms held, in a cell of 1.01 nm² by 25 Å, with a dipole correction. Its k-mesh is 2×2 shifted for structures and 3×3 for energies, which are extrapolated from a Gaussian smearing of 0.2 eV. Each energy had a search for lower electronic states. rev-vdW-DF2's also tested for a magnet, and the other methods have spin only where it found one. In a bond or a structure the slab's atoms are marked (s) and the layer's (l), and z is from the slab's highest atom under the layer alone. Atoms count as bonded within 1.22 times the sum of their covalent radii plus 0.1 Å, and hollows of different stacking aren't told apart. Wavenumbers are with the slab held still, so by the reduced mass the stretch of a bond to one of its atoms is too low, by up to about half where that atom is much the lighter. The layer is held still too, so the stretch of a heavy atom's bond to one of its light atoms can be several times too low. The layer's copies are spectators, and whatever the equation names is added to them. Every structure has that same count, which stay whole on the slab but are arranged anew, and its energy is taken against the layer alone, as its own search arranged it, which needn't be the lowest way. What is added can squeeze the spectators into the rest of a small cell, which can cost more than on a wide face at this coverage. Only a metal atom that is added, bare or in a complex, may bond to spectators, and not if one of its ligands is their like. Any other bond to one counts as another species, and so as another step. Whether such a layer would form, or last at a process's temperature, isn't tested here. Each reactant and product is at its lowest found, in a cell of its own with the whole layer.", "the_layer_alone_in_rev-vdW-DF2": {"copies_by_their_bonds": {"Al to 2 Al and 2 Rh": 5}, "contacts_of_bonding_length_between_copies": {"Al–Cl": 1, "Al–Al": 1}}, "search": "The learned potential PET-MAD began 18 scans and 40 guesses with the bonds half made, tried tops in 64 further arrangements of the spectators, and refined the lowest. DFT tried 3 of its lowest paths, and a lower one may exist. Moves between sites, of the spectators too, are taken to be faster than the step.", "known_errors": ["Against 15 barriers of small molecules on Ru, Rh, Ir and NiAl, derived from measurements (three are those of functionals that match molecular beams, one of them RPBE), the mean absolute error was 0.41 eV (46% of the mean size) in rev-vdW-DF2, 0.50 (55%) in r²SCAN+rVV10, 0.35 (39%) in optB88-vdW and 0.16 (18%) in RPBE. On average rev-vdW-DF2 put the 7 from the gas 0.56 eV (77%) too low, the 5 splittings on the surface 0.29 eV (31%) too low and the 3 recombinations 0.28 eV (22%) too high. In rev-vdW-DF2, 29 differences between them of over 0.2 eV (0.87 on average) were 58% off, and 86% had the right sign. So rev-vdW-DF2 missed our pass mark (0.2 eV and 25%, with differences under 50% off and 85% right in sign). RPBE met it. Trends between faces are barely tested. No measured case had a halogen, a precursor or a large ligand, or was on Mo or a silicide.", "In all 26 whole reactions that were checked against tabulated enthalpies (of metal halides, carbonyls and RuO₄), all four methods put the way from the gaseous precursor to the film too far uphill, by a mean 1.6 to 1.9 eV a molecule (47% to 57% of the mean size). Their spread doesn't show this error, and how it's shared among the steps is unknown.", "That check is of clean faces. Among spectators only two values were checked, water's binding among O on Ru and CO's barrier to burning among O on Rh (with 0.44 of a layer, against the measured 0.5), and the mean absolute error was 0.18 eV (20% of the mean size) in rev-vdW-DF2, 0.33 (37%) in r²SCAN+rVV10, 0.18 (21%) in optB88-vdW and 0.27 (30%) in RPBE. These are too few for a pass.", "A lower arrangement may exist. A fragment that is no step's reactant has seldom had such a start.", "Of 161 random states and tops on covered faces, a search twice as long from another seed found one lower by over 0.1 eV for 29 (18%), by 1.12 eV at most, and only a higher one for 25. It found one for 1 of the 2 that had none.", "In 14 random cases with no spin in the narrower cells, VASP's r²SCAN+rVV10 gave the saddles' heights over their two ends within 0.008 eV of this program's on average (1.0% of their mean size), and 0.04 eV at worst."], "outcome": "The top is a saddle that was converged on DFT's forces, with a negative curvature along its mode. DFT relaxations from its two sides gave the structures before and after it. Those could stop at 0.05 eV/Å, so either may be a shelf and no true minimum.", "top_above_the_reactants_eV": {"covered": {"rev-vdW-DF2": 1.47, "r²SCAN+rVV10": 1.64, "optB88-vdW": 1.63, "RPBE": 1.95, "range": "0.48 eV, 29% of their mean size (0.17 eV without RPBE)"}, "clean": {"rev-vdW-DF2": 1.34, "r²SCAN+rVV10": 1.36, "optB88-vdW": 1.47, "RPBE": 1.65}}, "top_above_the_products_eV": {"covered": {"rev-vdW-DF2": 0.65, "r²SCAN+rVV10": 0.88, "optB88-vdW": 0.61, "RPBE": 0.84, "range": "0.27 eV, 36% of their mean size (0.27 eV without RPBE)"}, "clean": {"rev-vdW-DF2": 0.63, "r²SCAN+rVV10": 0.69, "optB88-vdW": 0.63, "RPBE": 0.63}}, "reaction_energy_eV": {"covered": {"rev-vdW-DF2": 0.82, "r²SCAN+rVV10": 0.75, "optB88-vdW": 1.02, "RPBE": 1.11, "range": "0.36 eV, 39% of their mean size (0.27 eV without RPBE)", "signs": "agree"}, "clean": {"rev-vdW-DF2": 0.7, "r²SCAN+rVV10": 0.66, "optB88-vdW": 0.84, "RPBE": 1.01}}, "rise_of_the_top_from_the_clean_face_eV": {"rev-vdW-DF2": -1.22, "r²SCAN+rVV10": -1.22, "optB88-vdW": -1.21, "RPBE": -0.54, "range": "0.68 eV, 65% of their mean size (0.01 eV without RPBE)", "signs": "agree"}, "rates": {"about": "By transition-state theory, at kT/h over the highest in free energy of the top and the two sides, with no tunnelling, diffusion or count of equivalent paths. Where two fragments meet, a constant is per site, and is to be multiplied by both coverages. The adsorbate's atoms vibrate harmonically on a rigid slab, with imaginary modes and those under 50 cm⁻¹ raised to that, which understates the entropy of what is loosely bound. They leave out the layer's own vibrations and the entropy of its arrangements.", "°C": [200, 300, 400], "forward": {"rev-vdW-DF2_zero_point_change_to_the_top_eV": -0.17, "rev-vdW-DF2_prefactor_over_the_top_at_300_°C_per_s": "3.9e+12", "log10_rate_constant_per_s": {"rev-vdW-DF2": [-1.3, 1.2, 2.9], "r²SCAN+rVV10": [-3.1, -0.3, 1.7], "optB88-vdW": [-3.0, -0.2, 1.8], "RPBE": [-6.4, -3.0, -0.6], "range": [5.1, 4.2, 3.5], "range_without_RPBE": [1.8, 1.5, 1.2]}}, "backward": {"rev-vdW-DF2_zero_point_change_to_the_top_eV": 0.0, "rev-vdW-DF2_prefactor_over_the_top_at_300_°C_per_s": "9.6e+12", "log10_rate_constant_per_s": {"rev-vdW-DF2": [6.0, 7.2, 8.1], "r²SCAN+rVV10": [3.5, 5.2, 6.4], "optB88-vdW": [6.4, 7.6, 8.4], "RPBE": [4.0, 5.6, 6.7], "range": [2.9, 2.4, 2.0], "range_without_RPBE": [2.9, 2.4, 2.0]}}}, "in_rev-vdW-DF2": {"apart": {"Rh(Cp)*": "Rh to 2 Al and 1 Rh; Rh to a spectator's Al (×2)", "Rh(cyclo[CCHCHCHCH])*": "Rh to 2 Al and 2 Rh; C to 1 Rh; Rh to a spectator's Al (×2)", "H*": "H to 1 Al and 2 Rh"}, "along_the_path": {"before": {"eV_against_the_top_on_the_structures_mesh": -1.49, "parting_C6–H7_Å": 1.09, "bonded": "Rh to 2 Al and 1 Rh; Rh to a spectator's Al (×2)"}, "top": {"eV_against_the_top_on_the_structures_mesh": 0.0, "parting_C6–H7_Å": 1.73, "bonded": "Rh to 2 Al and 1 Rh; C to 1 Rh; H to 1 Rh; Rh to a spectator's Al (×2)"}, "after": {"eV_against_the_top_on_the_structures_mesh": -0.05, "parting_C6–H7_Å": 2.15, "bonded": "Rh to 2 Al and 1 Rh; C to 1 Rh; H to 1 Rh; Rh to a spectator's Al (×2)"}}, "at_the_top": {"bonds_to_the_slab_Å": {"Rh1–Al(s)": [2.63, 2.7], "Rh1–Rh(s)": [2.83], "C6–Rh(s)": [2.12], "H7–Rh(s)": [1.61]}, "own_bonds_Å": {"Rh1–C2": 2.28, "Rh1–C4": 2.27, "C2–C4": 1.43, "Rh1–C6": 2.25, "C4–C6": 1.44, "Rh1–C8": 2.28, "C6–C8": 1.44, "Rh1–C10": 2.28, "C2–C10": 1.43, "C8–C10": 1.43}, "bader_charge_e": -1.83, "bader_charges_e": {"Rh1": -1.45, "C2": -0.09, "C4": -0.09, "C6": -0.22, "C8": -0.1, "C10": -0.09}, "work_function_eV": {"the_layer_alone": 5.34, "with_it": 4.85}, "wavenumbers_cm-1": "599i 100 135 145 149 199 231 289 310 318 353 558 577 738 758 806 813 824 868 971 986 1022 1117 1143 1269 1299 1362 1368 1865 3142 3155 3216 3218", "to_the_nearest_spectators_Å": ["Rh1–Al(l) 2.38", "Rh1–Al(l) 2.39", "H9–Al(l) 2.46"], "structure_Å": "Rh1 0.00 0.00 2.12; C2 0.58 -1.22 3.96; H3 -0.11 -1.54 4.74; C4 0.93 -1.96 2.80; H5 0.53 -2.93 2.53; C6 1.88 -1.23 2.02; H7 3.18 -2.09 1.29; C8 2.18 -0.05 2.79; H9 2.90 0.70 2.50; C10 1.36 -0.02 3.95; H11 1.38 0.75 4.73; Al(s) -0.32 -1.52 0.00; Al(s) 1.40 0.92 0.00; Rh(s) -1.26 1.01 -0.20; Rh(s) 2.39 -1.57 -0.01; Al(l) -0.55 2.30 1.88; Al(l) -2.36 -0.24 1.84; Al(l) 4.81 2.09 1.77"}}, "doubts": ["Some of these results are doubtful; see the notes after them."], "notes_on_the_results": {"doubts": ["In rev-vdW-DF2 1 of 3 starts of Rh(Cp)* didn't stay as they were. The lowest of those bonded to a spectator, or changed or pushed off one, 0.25 eV above the given state.", "In rev-vdW-DF2 1 of 4 starts of Rh(cyclo[CCHCHCHCH])* didn't stay as they were. The lowest of those bonded to a spectator, or changed or pushed off one, 0.00 eV below the given state."]}, "run_times": ["a search for a fragment's layers with the learned potential PET-MAD (86 atoms): 1,918 s on 16 vCPUs (AMD EPYC).", "anneals by molecular dynamics, and relaxations with a learned potential, and not DFT (74 atoms): 117 s on one shared H100.", "relaxations with a learned potential, and not DFT (74 atoms): 1 s on one shared H100.", "rev-vdW-DF2 relaxation of a slab in our DFT code, 5 runs (74 atoms): 54 to 149 s each on 16 vCPUs (AMD EPYC).", "rev-vdW-DF2 single point on a slab in our DFT code, with a search for lower electronic states, 3 runs (74 to 85 atoms): 17 to 247 s each on 16 vCPUs (AMD EPYC).", "a search for a fragment's poses with the learned potential PET-MAD (75 atoms): 261 s on 16 vCPUs (AMD EPYC).", "a search for a step's saddles with the learned potential PET-MAD, 2 runs (75 to 85 atoms): 672 to 770 s each on 16 vCPUs (AMD EPYC, Intel Xeon).", "a search for a fragment's poses among spectators with the learned potential PET-MAD (85 atoms): 582 s on 16 vCPUs (Intel Xeon).", "rev-vdW-DF2 search for a saddle and its ends in our DFT code, with the learned potential PET-MAD choosing the steps (85 atoms): 1,986 s on 16 vCPUs (Intel Xeon).", "r²SCAN+rVV10 single point on a slab in our DFT code, with a search for lower electronic states, 2 runs (74 to 85 atoms): 121 to 205 s each on 16 vCPUs (AMD EPYC, Intel Xeon).", "optB88-vdW single point on a slab in our DFT code, with a search for lower electronic states, 2 runs (74 to 85 atoms): 44 to 127 s each on 16 vCPUs (AMD EPYC, Intel Xeon).", "RPBE single point on a slab in our DFT code, with a search for lower electronic states, 2 runs (74 to 85 atoms): 38 to 74 s each on 16 vCPUs (AMD EPYC, Intel Xeon).", "rev-vdW-DF2 force constants of an adsorbate by finite differences in our DFT code, 2 runs (85 atoms): 284 to 482 s each on 16 vCPUs (AMD EPYC)."]}